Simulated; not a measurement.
{"material": "amorphous Lu₀.₉Ti₀.₁O₁.₅₅ on GaN", "family": "amorphous insulators on GaN and silicon carbide", "design": {"channel": "GaN", "host": "Lu", "guest": "Ti", "share": 0.1, "nitrogen": 0}, "what": "one periodic stack of amorphous Lu₀.₉Ti₀.₁O₁.₅₅ and GaN(0001), with two interfaces", "formula": "Ga120Lu36Ti4H18N120O71", "method": "Quenched from the melt with the learned potential PET-MAD, and partly relaxed in r²SCAN with the channel's inner planes held. The barriers use this stack's line-up, HSE06 edges for the channel, and dielectric-dependent PBE0 edges for the vibrating glass. The channel is two mirrored halves, whose backs are capped with hydrogen and face each other across a gap.", "check_against_measurements": {"summary": "Barriers for holes were compared with 18 photoemission values from three groups, mostly of simple oxides on GaN. A change of insulator within one group's values was 0.63 eV off, against 1.03 eV for predicting no change, but among the metal oxides alone it was hardly better than predicting no change. Barriers for electrons failed the same check (1.6 eV off, no better than no change), and oxynitrides, the interface's own dipole and the other properties are unchecked.", "properties": {"barrier for holes": {"bar": "missed, with an error in a change of 0.63 eV, where 0.5 was allowed and predicting no change gives 1.03", "least_change_taken_as_resolved": "0.65 eV"}}, "failed": {"barrier for electrons": "an error in a change of 1.63 eV, against a bar of 0.50 and 1.60 for predicting no change"}}, "known_limit": "Against 12 measured cases on GaN and SiC, ten of this method's conduction edges were within about 0.8 eV, as often high as low. MgO's was about 3 eV too low, and that of an oxide of Al and Ti 1.5 eV too high. So a change in the barrier for electrons between insulators was no better than predicting none.", "caveats": ["By our own rule, a cell is partly crystallised if its cations' strongest Bragg peak is over half a perfect crystal's. Glassy ones have 0.15 to 0.4 of it, and some lie between.", "The hybrid's gaps of these glasses can miss those of real films by about 2 eV either way. Silica's is 9.9 eV against a measured 8.9 (Afanas'ev and Stesmans, 2000), and MgO's barriers on GaN are 2.3 eV for holes and 0.1 for electrons, against a measured 1.2 and 2.8 (Supardan and colleagues, 2019)."], "quench_ps": 13.8, "partly_crystallised": false, "strongest_bragg_peak_of_the_cations": 0.448, "barriers_ev": {"electrons": 1.028, "holes": 1.484}, "r2scan_gap_at_one_k_point_ev": 2.398, "largest_force_left_ev_angstrom": 0.38, "structure_from_learned_potential": {"lattice_angstrom": [[9.567, 5.524, 0.0], [-9.567, 5.524, 0.0], [0.0, 0.0, 45.066]], "sites_fractional": [["Ga", 0.0008, 0.5004, 0.6259], ["Ga", 0.1697, 0.8356, 0.615], ["Ga", 0.0017, 0.0034, 0.6253], ["Ga", 0.1686, 0.3352, 0.6225], ["Ga", 0.3375, 0.6693, 0.6196], ["Ga", 0.3319, 0.1637, 0.6246], ["Ga", 0.5008, 0.4988, 0.6201], ["Ga", 0.669, 0.8334, 0.6223], ["Ga", 0.5059, 0.0036, 0.6222], ["Ga", 0.669, 0.3352, 0.6244], ["Ga", 0.8362, 0.6662, 0.6217], ["Ga", 0.8361, 0.169, 0.623], ["N", 0.1654, 0.6655, 0.6083], ["N", 0.3381, 0.0004, 0.6077], ["N", 0.1668, 0.1668, 0.6092], ["N", 0.3341, 0.5006, 0.6073], ["N", 0.5048, 0.8364, 0.6075], ["N", 0.4999, 0.3287, 0.6089], ["N", 0.6698, 0.6673, 0.6079], ["N", 0.8355, 0.0007, 0.6088], ["N", 0.6699, 0.1705, 0.6084], ["N", 0.8366, 0.5, 0.6089], ["N", 0.0028, 0.838, 0.6087], ["N", 0.0021, 0.3378, 0.6088], ["Ga", 0.1654, 0.6642, 0.5642], ["Ga", 0.3359, 0.0021, 0.5641], ["Ga", 0.1665, 0.1664, 0.5657], ["Ga", 0.3329, 0.4991, 0.5643], ["Ga", 0.5014, 0.8345, 0.5645], ["Ga", 0.5003, 0.3318, 0.5654], ["Ga", 0.667, 0.6671, 0.5647], ["Ga", 0.8339, 0.0005, 0.5654], ["Ga", 0.6678, 0.1679, 0.5653], ["Ga", 0.8338, 0.4991, 0.5655], ["Ga", 0.9987, 0.8345, 0.5644], ["Ga", 0.0001, 0.3341, 0.5655], ["N", 0.0, 0.5, 0.5508], ["N", 0.1667, 0.8333, 0.5508], ["N", 0.0, 0.0, 0.5508], ["N", 0.1667, 0.3333, 0.5508], ["N", 0.3333, 0.6667, 0.5508], ["N", 0.3333, 0.1667, 0.5508], ["N", 0.5, 0.5, 0.5508], ["N", 0.6667, 0.8333, 0.5508], ["N", 0.5, 0.0, 0.5508], ["N", 0.6667, 0.3333, 0.5508], ["N", 0.8333, 0.6667, 0.5508], ["N", 0.8333, 0.1667, 0.5508], ["Ga", 0.0, 0.5, 0.5073], ["Ga", 0.1667, 0.8333, 0.5073], ["Ga", 0.0, 0.0, 0.5073], ["Ga", 0.1667, 0.3333, 0.5073], ["Ga", 0.3333, 0.6667, 0.5073], ["Ga", 0.3333, 0.1667, 0.5073], ["Ga", 0.5, 0.5, 0.5073], ["Ga", 0.6667, 0.8333, 0.5073], ["Ga", 0.5, 0.0, 0.5073], ["Ga", 0.6667, 0.3333, 0.5073], ["Ga", 0.8333, 0.6667, 0.5073], ["Ga", 0.8333, 0.1667, 0.5073], ["N", 0.1667, 0.6667, 0.4931], ["N", 0.3333, 1.0, 0.4931], ["N", 0.1667, 0.1667, 0.4931], ["N", 0.3333, 0.5, 0.4931], ["N", 0.5, 0.8333, 0.4931], ["N", 0.5, 0.3333, 0.4931], ["N", 0.6667, 0.6667, 0.4931], ["N", 0.8333, 1.0, 0.4931], ["N", 0.6667, 0.1667, 0.4931], ["N", 0.8333, 0.5, 0.4931], ["N", 0.0, 0.8333, 0.4931], ["N", 1.0, 0.3333, 0.4931], ["Ga", 0.1667, 0.6667, 0.4497], ["Ga", 0.3333, 1.0, 0.4497], ["Ga", 0.1667, 0.1667, 0.4497], ["Ga", 0.3333, 0.5, 0.4497], ["Ga", 0.5, 0.8333, 0.4497], ["Ga", 0.5, 0.3333, 0.4497], ["Ga", 0.6667, 0.6667, 0.4497], ["Ga", 0.8333, 1.0, 0.4497], ["Ga", 0.6667, 0.1667, 0.4497], ["Ga", 0.8333, 0.5, 0.4497], ["Ga", 0.0, 0.8333, 0.4497], ["Ga", 1.0, 0.3333, 0.4497], ["N", 0.0, 0.5, 0.4355], ["N", 0.1667, 0.8333, 0.4355], ["N", 0.0, 0.0, 0.4355], ["N", 0.1667, 0.3333, 0.4355], ["N", 0.3333, 0.6667, 0.4355], ["N", 0.3333, 0.1667, 0.4355], ["N", 0.5, 0.5, 0.4355], ["N", 0.6667, 0.8333, 0.4355], ["N", 0.5, 0.0, 0.4355], ["N", 0.6667, 0.3333, 0.4355], ["N", 0.8333, 0.6667, 0.4355], ["N", 0.8333, 0.1667, 0.4355], ["Ga", 0.0, 0.5, 0.3921], ["Ga", 0.1667, 0.8333, 0.3921], ["Ga", 0.0, 0.0, 0.3921], ["Ga", 0.1667, 0.3333, 0.3921], ["Ga", 0.3333, 0.6667, 0.3921], ["Ga", 0.3333, 0.1667, 0.3921], ["Ga", 0.5, 0.5, 0.3921], ["Ga", 0.6667, 0.8333, 0.3921], ["Ga", 0.5, 0.0, 0.3921], ["Ga", 0.6667, 0.3333, 0.3921], ["Ga", 0.8333, 0.6667, 0.3921], ["Ga", 0.8333, 0.1667, 0.3921], ["N", 0.1667, 0.6667, 0.3779], ["N", 0.3333, 1.0, 0.3779], ["N", 0.1667, 0.1667, 0.3779], ["N", 0.3333, 0.5, 0.3779], ["N", 0.5, 0.8333, 0.3779], ["N", 0.5, 0.3333, 0.3779], ["N", 0.6667, 0.6667, 0.3779], ["N", 0.8333, 1.0, 0.3779], ["N", 0.6667, 0.1667, 0.3779], ["N", 0.8333, 0.5, 0.3779], ["N", 0.0, 0.8333, 0.3779], ["N", 1.0, 0.3333, 0.3779], ["H", 0.3333, 1.0, 0.3552], ["H", 0.1667, 0.1667, 0.3552], ["H", 0.3333, 0.5, 0.3552], ["H", 0.5, 0.8333, 0.3552], ["H", 0.6667, 0.6667, 0.3552], ["H", 0.6667, 0.1667, 0.3552], ["H", 0.8333, 0.5, 0.3552], ["H", 0.0, 0.8333, 0.3552], ["H", 1.0, 0.3333, 0.3552], ["Ga", 0.998, 0.5023, 0.9996], ["Ga", 0.1626, 0.8341, 0.9995], ["Ga", 0.9962, 0.0011, 0.0003], ["Ga", 0.1642, 0.3348, 0.0023], ["Ga", 0.3301, 0.6695, 0.0002], ["Ga", 0.3268, 0.1651, 0.9998], ["Ga", 0.494, 0.5001, 0.0012], ["Ga", 0.6632, 0.8363, 0.001], ["Ga", 0.4916, 0.9999, 0.0006], ["Ga", 0.6595, 0.3318, 0.9998], ["Ga", 0.8279, 0.6651, 0.9997], ["Ga", 0.8325, 0.1703, 0.0004], ["N", 0.1633, 0.6691, 0.0143], ["N", 0.3268, 0.9995, 0.0147], ["N", 0.1626, 0.1661, 0.0149], ["N", 0.3304, 0.503, 0.0151], ["N", 0.496, 0.8351, 0.0146], ["N", 0.4938, 0.333, 0.0144], ["N", 0.6627, 0.6676, 0.014], ["N", 0.8306, 0.0022, 0.0146], ["N", 0.6628, 0.1663, 0.0138], ["N", 0.8284, 0.4992, 0.0139], ["N", 0.995, 0.8326, 0.0136], ["N", 0.9966, 0.336, 0.0147], ["Ga", 0.1663, 0.6671, 0.0575], ["Ga", 0.3323, 0.9998, 0.0577], ["Ga", 0.1665, 0.1663, 0.0579], ["Ga", 0.3333, 0.5008, 0.0581], ["Ga", 0.4994, 0.8334, 0.0577], ["Ga", 0.4992, 0.333, 0.0576], ["Ga", 0.6666, 0.6668, 0.0576], ["Ga", 0.8334, 0.0005, 0.0578], ["Ga", 0.6663, 0.1667, 0.0574], ["Ga", 0.8329, 0.4999, 0.0573], ["Ga", 0.9996, 0.8332, 0.0573], ["Ga", 0.9994, 0.3339, 0.0579], ["N", 0.0, 0.5, 0.0718], ["N", 0.1667, 0.8333, 0.0718], ["N", 0.0, 0.0, 0.0718], ["N", 0.1667, 0.3333, 0.0718], ["N", 0.3333, 0.6667, 0.0718], ["N", 0.3333, 0.1667, 0.0718], ["N", 0.5, 0.5, 0.0718], ["N", 0.6667, 0.8333, 0.0718], ["N", 0.5, 0.0, 0.0718], ["N", 0.6667, 0.3333, 0.0718], ["N", 0.8333, 0.6667, 0.0718], ["N", 0.8333, 0.1667, 0.0718], ["Ga", 0.0, 0.5, 0.1153], ["Ga", 0.1667, 0.8333, 0.1153], ["Ga", 0.0, 0.0, 0.1153], ["Ga", 0.1667, 0.3333, 0.1153], ["Ga", 0.3333, 0.6667, 0.1153], ["Ga", 0.3333, 0.1667, 0.1153], ["Ga", 0.5, 0.5, 0.1153], ["Ga", 0.6667, 0.8333, 0.1153], ["Ga", 0.5, 0.0, 0.1153], ["Ga", 0.6667, 0.3333, 0.1153], ["Ga", 0.8333, 0.6667, 0.1153], ["Ga", 0.8333, 0.1667, 0.1153], ["N", 0.1667, 0.6667, 0.1295], ["N", 0.3333, 1.0, 0.1295], ["N", 0.1667, 0.1667, 0.1295], ["N", 0.3333, 0.5, 0.1295], ["N", 0.5, 0.8333, 0.1295], ["N", 0.5, 0.3333, 0.1295], ["N", 0.6667, 0.6667, 0.1295], ["N", 0.8333, 1.0, 0.1295], ["N", 0.6667, 0.1667, 0.1295], ["N", 0.8333, 0.5, 0.1295], ["N", 0.0, 0.8333, 0.1295], ["N", 1.0, 0.3333, 0.1295], ["Ga", 0.1667, 0.6667, 0.1729], ["Ga", 0.3333, 1.0, 0.1729], ["Ga", 0.1667, 0.1667, 0.1729], ["Ga", 0.3333, 0.5, 0.1729], ["Ga", 0.5, 0.8333, 0.1729], ["Ga", 0.5, 0.3333, 0.1729], ["Ga", 0.6667, 0.6667, 0.1729], ["Ga", 0.8333, 1.0, 0.1729], ["Ga", 0.6667, 0.1667, 0.1729], ["Ga", 0.8333, 0.5, 0.1729], ["Ga", 0.0, 0.8333, 0.1729], ["Ga", 1.0, 0.3333, 0.1729], ["N", 0.0, 0.5, 0.1871], ["N", 0.1667, 0.8333, 0.1871], ["N", 0.0, 0.0, 0.1871], ["N", 0.1667, 0.3333, 0.1871], ["N", 0.3333, 0.6667, 0.1871], ["N", 0.3333, 0.1667, 0.1871], ["N", 0.5, 0.5, 0.1871], ["N", 0.6667, 0.8333, 0.1871], ["N", 0.5, 0.0, 0.1871], ["N", 0.6667, 0.3333, 0.1871], ["N", 0.8333, 0.6667, 0.1871], ["N", 0.8333, 0.1667, 0.1871], ["Ga", 0.0, 0.5, 0.2305], ["Ga", 0.1667, 0.8333, 0.2305], ["Ga", 0.0, 0.0, 0.2305], ["Ga", 0.1667, 0.3333, 0.2305], ["Ga", 0.3333, 0.6667, 0.2305], ["Ga", 0.3333, 0.1667, 0.2305], ["Ga", 0.5, 0.5, 0.2305], ["Ga", 0.6667, 0.8333, 0.2305], ["Ga", 0.5, 0.0, 0.2305], ["Ga", 0.6667, 0.3333, 0.2305], ["Ga", 0.8333, 0.6667, 0.2305], ["Ga", 0.8333, 0.1667, 0.2305], ["N", 0.1667, 0.6667, 0.2447], ["N", 0.3333, 1.0, 0.2447], ["N", 0.1667, 0.1667, 0.2447], ["N", 0.3333, 0.5, 0.2447], ["N", 0.5, 0.8333, 0.2447], ["N", 0.5, 0.3333, 0.2447], ["N", 0.6667, 0.6667, 0.2447], ["N", 0.8333, 1.0, 0.2447], ["N", 0.6667, 0.1667, 0.2447], ["N", 0.8333, 0.5, 0.2447], ["N", 0.0, 0.8333, 0.2447], ["N", 1.0, 0.3333, 0.2447], ["H", 0.3333, 1.0, 0.2674], ["H", 0.1667, 0.1667, 0.2674], ["H", 0.3333, 0.5, 0.2674], ["H", 0.5, 0.8333, 0.2674], ["H", 0.6667, 0.6667, 0.2674], ["H", 0.6667, 0.1667, 0.2674], ["H", 0.8333, 0.5, 0.2674], ["H", 0.0, 0.8333, 0.2674], ["H", 1.0, 0.3333, 0.2674], ["O", 0.3746, 0.5071, 0.7147], ["Lu", 0.4738, 0.3292, 0.934], ["O", 0.3066, 0.8381, 0.8982], ["O", 0.5318, 0.5772, 0.7834], ["Lu", 0.8104, 0.9555, 0.8735], ["Lu", 0.5998, 0.0774, 0.807], ["O", 0.0449, 0.069, 0.7886], ["O", 0.1582, 0.8396, 0.9576], ["Lu", 0.8157, 0.8098, 0.6873], ["Ti", 0.9294, 0.9136, 0.8124], ["O", 0.8735, 0.0341, 0.8297], ["O", 0.9765, 0.9916, 0.6664], ["Lu", 0.1991, 0.5187, 0.6876], ["O", 0.8412, 0.1732, 0.6635], ["Lu", 0.1779, 0.5807, 0.8081], ["O", 0.9908, 0.6637, 0.9039], ["O", 0.3617, 0.7721, 0.7227], ["Lu", 0.4565, 0.8025, 0.8747], ["Lu", 0.984, 0.8416, 0.9324], ["O", 0.493, 0.0634, 0.7225], ["O", 0.659, 0.8179, 0.6639], ["O", 0.6905, 0.3442, 0.6655], ["O", 0.4463, 0.0724, 0.7796], ["Lu", 0.5521, 0.7532, 0.8098], ["O", 0.4796, 0.9984, 0.9595], ["O", 0.2242, 0.3027, 0.842], ["Lu", 0.2085, 0.156, 0.8761], ["O", 0.7711, 0.821, 0.7907], ["O", 0.9949, 0.5429, 0.777], ["O", 0.0041, 0.1225, 0.8914], ["O", 0.163, 0.5126, 0.9025], ["Lu", 0.0056, 0.1765, 0.6911], ["O", 0.8056, 0.3447, 0.8977], ["Lu", 0.6526, 0.0126, 0.9396], ["O", 0.3261, 0.158, 0.9591], ["O", 0.3547, 0.2566, 0.7765], ["Lu", 0.9322, 0.3436, 0.75], ["O", 0.5694, 0.9122, 0.7717], ["O", 0.5394, 0.4538, 0.852], ["O", 0.0224, 0.8171, 0.7897], ["Lu", 0.8193, 0.4774, 0.9338], ["O", 0.9983, 0.5172, 0.9591], ["Lu", 0.995, 0.4921, 0.8733], ["O", 0.3104, 0.3389, 0.9049], ["Lu", 0.7854, 0.9949, 0.759], ["O", 0.3394, 0.6843, 0.66], ["Lu", 0.6421, 0.678, 0.9338], ["Ti", 0.3948, 0.8976, 0.7511], ["Lu", 0.2468, 0.3361, 0.7465], ["O", 0.6443, 0.9653, 0.8953], ["O", 0.6556, 0.4981, 0.9073], ["O", 0.134, 0.3821, 0.7801], ["Lu", 0.3026, 0.4965, 0.9339], ["O", 0.817, 0.6653, 0.9581], ["O", 0.819, 0.5125, 0.8496], ["Lu", 0.7283, 0.6522, 0.7569], ["O", 0.0172, 0.5208, 0.6677], ["O", 0.9404, 0.6771, 0.7324], ["Lu", 0.7455, 0.6442, 0.8677], ["O", 0.8378, 0.1682, 0.9586], ["O", 0.4354, 0.2892, 0.7175], ["O", 0.6448, 0.7555, 0.8517], ["O", 0.6199, 0.2591, 0.8274], ["O", 0.4822, 0.503, 0.9594], ["Lu", 0.5058, 0.3998, 0.806], ["Lu", 0.0414, 0.2407, 0.8163], ["O", 0.7669, 0.8368, 0.7312], ["Ti", 0.0734, 0.7365, 0.7615], ["O", 0.4703, 0.6404, 0.9028], ["O", 0.1635, 0.3338, 0.9617], ["O", 0.2585, 0.762, 0.7786], ["O", 0.2194, 0.0259, 0.8377], ["O", 0.448, 0.183, 0.8987], ["Lu", 0.3326, 0.0072, 0.929], ["O", 0.4911, 0.4857, 0.6602], ["Lu", 0.2358, 0.0406, 0.7899], ["O", 0.8536, 0.6733, 0.6622], ["Lu", 0.6305, 0.3221, 0.8727], ["O", 0.6813, 0.4415, 0.7787], ["O", 0.658, 0.8451, 0.96], ["Lu", 0.686, 0.1751, 0.6904], ["O", 0.6454, 0.3344, 0.9593], ["Lu", 0.5583, 0.2555, 0.749], ["O", 0.2994, 0.11, 0.6625], ["O", 0.8304, 0.1342, 0.7238], ["Lu", 0.1326, 0.8385, 0.8646], ["Lu", 0.2785, 0.0767, 0.7062], ["O", 0.219, 0.9176, 0.7444], ["O", 0.1608, 0.3424, 0.6632], ["Lu", 0.165, 0.6736, 0.9317], ["Lu", 0.8255, 0.4174, 0.8098], ["O", 0.3611, 0.6214, 0.8349], ["O", 0.0874, 0.3705, 0.7206], ["O", 0.9922, 0.005, 0.9592], ["O", 0.8088, 0.802, 0.9041], ["Ti", 0.4934, 0.4595, 0.698], ["O", 0.9917, 0.3932, 0.8321], ["O", 0.7612, 0.344, 0.7252], ["O", 0.5247, 0.0073, 0.663], ["O", 0.1498, 0.9718, 0.9027], ["Lu", 0.3744, 0.484, 0.8663], ["Lu", 0.4948, 0.8319, 0.685], ["O", 0.143, 0.1467, 0.7221], ["O", 0.9324, 0.8331, 0.849], ["O", 0.6725, 0.5688, 0.7117], ["O", 0.8077, 0.2061, 0.7861], ["Lu", 0.8439, 0.5209, 0.6919], ["Lu", 0.0114, 0.178, 0.9365], ["O", 0.317, 0.6642, 0.9596], ["O", 0.5233, 0.9112, 0.8346], ["O", 0.1294, 0.67, 0.8441]]}, "structure_after_r2scan": {"lattice_angstrom": [[9.567, 5.524, 0.0], [-9.567, 5.524, 0.0], [0.0, 0.0, 45.066]], "sites_fractional": [["Ga", 0.0053, 0.5048, 0.6266], ["Ga", 0.1787, 0.852, 0.6211], ["Ga", 0.0037, 0.0016, 0.6257], ["Ga", 0.1713, 0.3373, 0.6231], ["Ga", 0.3393, 0.6698, 0.6208], ["Ga", 0.3281, 0.1516, 0.6229], ["Ga", 0.501, 0.4973, 0.6211], ["Ga", 0.671, 0.8325, 0.6213], ["Ga", 0.5083, 0.9989, 0.6224], ["Ga", 0.6693, 0.3315, 0.6241], ["Ga", 0.8356, 0.6642, 0.6222], ["Ga", 0.8389, 0.1693, 0.6222], ["N", 0.1694, 0.6745, 0.6104], ["N", 0.3472, 0.0007, 0.6056], ["N", 0.1677, 0.1671, 0.6095], ["N", 0.336, 0.5008, 0.6075], ["N", 0.5064, 0.8337, 0.6072], ["N", 0.4977, 0.3248, 0.6097], ["N", 0.67, 0.6643, 0.6078], ["N", 0.8392, 0.001, 0.6087], ["N", 0.6715, 0.1678, 0.6083], ["N", 0.8374, 0.4988, 0.6094], ["N", 0.0037, 0.8362, 0.6096], ["N", 0.0052, 0.3403, 0.6091], ["Ga", 0.166, 0.667, 0.5658], ["Ga", 0.3356, 0.0004, 0.5636], ["Ga", 0.1663, 0.1667, 0.5658], ["Ga", 0.3333, 0.4995, 0.5647], ["Ga", 0.501, 0.8341, 0.5646], ["Ga", 0.4998, 0.3312, 0.5658], ["Ga", 0.667, 0.6665, 0.5648], ["Ga", 0.8346, 0.0005, 0.5654], ["Ga", 0.6671, 0.167, 0.5654], ["Ga", 0.8342, 0.4992, 0.5658], ["Ga", 0.0001, 0.8343, 0.5654], ["Ga", 0.0008, 0.3349, 0.5658], ["N", 0.0, 0.5, 0.5508], ["N", 0.1667, 0.8333, 0.5508], ["N", 0.0, 0.0, 0.5508], ["N", 0.1667, 0.3333, 0.5508], ["N", 0.3333, 0.6667, 0.5508], ["N", 0.3333, 0.1667, 0.5508], ["N", 0.5, 0.5, 0.5508], ["N", 0.6667, 0.8333, 0.5508], ["N", 0.5, 0.0, 0.5508], ["N", 0.6667, 0.3333, 0.5508], ["N", 0.8333, 0.6667, 0.5508], ["N", 0.8333, 0.1667, 0.5508], ["Ga", 0.0, 0.5, 0.5073], ["Ga", 0.1667, 0.8333, 0.5073], ["Ga", 0.0, 0.0, 0.5073], ["Ga", 0.1667, 0.3333, 0.5073], ["Ga", 0.3333, 0.6667, 0.5073], ["Ga", 0.3333, 0.1667, 0.5073], ["Ga", 0.5, 0.5, 0.5073], ["Ga", 0.6667, 0.8333, 0.5073], ["Ga", 0.5, 0.0, 0.5073], ["Ga", 0.6667, 0.3333, 0.5073], ["Ga", 0.8333, 0.6667, 0.5073], ["Ga", 0.8333, 0.1667, 0.5073], ["N", 0.1667, 0.6667, 0.4931], ["N", 0.3333, 1.0, 0.4931], ["N", 0.1667, 0.1667, 0.4931], ["N", 0.3333, 0.5, 0.4931], ["N", 0.5, 0.8333, 0.4931], ["N", 0.5, 0.3333, 0.4931], ["N", 0.6667, 0.6667, 0.4931], ["N", 0.8333, 1.0, 0.4931], ["N", 0.6667, 0.1667, 0.4931], ["N", 0.8333, 0.5, 0.4931], ["N", 0.0, 0.8333, 0.4931], ["N", 1.0, 0.3333, 0.4931], ["Ga", 0.1667, 0.6667, 0.4497], ["Ga", 0.3333, 1.0, 0.4497], ["Ga", 0.1667, 0.1667, 0.4497], ["Ga", 0.3333, 0.5, 0.4497], ["Ga", 0.5, 0.8333, 0.4497], ["Ga", 0.5, 0.3333, 0.4497], ["Ga", 0.6667, 0.6667, 0.4497], ["Ga", 0.8333, 1.0, 0.4497], ["Ga", 0.6667, 0.1667, 0.4497], ["Ga", 0.8333, 0.5, 0.4497], ["Ga", 0.0, 0.8333, 0.4497], ["Ga", 1.0, 0.3333, 0.4497], ["N", 0.0, 0.5, 0.4355], ["N", 0.1667, 0.8333, 0.4355], ["N", 0.0, 0.0, 0.4355], ["N", 0.1667, 0.3333, 0.4355], ["N", 0.3333, 0.6667, 0.4355], ["N", 0.3333, 0.1667, 0.4355], ["N", 0.5, 0.5, 0.4355], ["N", 0.6667, 0.8333, 0.4355], ["N", 0.5, 0.0, 0.4355], ["N", 0.6667, 0.3333, 0.4355], ["N", 0.8333, 0.6667, 0.4355], ["N", 0.8333, 0.1667, 0.4355], ["Ga", 0.0, 0.5, 0.3921], ["Ga", 0.1667, 0.8333, 0.3921], ["Ga", 0.0, 0.0, 0.3921], ["Ga", 0.1667, 0.3333, 0.3921], ["Ga", 0.3333, 0.6667, 0.3921], ["Ga", 0.3333, 0.1667, 0.3921], ["Ga", 0.5, 0.5, 0.3921], ["Ga", 0.6667, 0.8333, 0.3921], ["Ga", 0.5, 0.0, 0.3921], ["Ga", 0.6667, 0.3333, 0.3921], ["Ga", 0.8333, 0.6667, 0.3921], ["Ga", 0.8333, 0.1667, 0.3921], ["N", 0.1667, 0.6667, 0.3779], ["N", 0.3333, 1.0, 0.3779], ["N", 0.1667, 0.1667, 0.3779], ["N", 0.3333, 0.5, 0.3779], ["N", 0.5, 0.8333, 0.3779], ["N", 0.5, 0.3333, 0.3779], ["N", 0.6667, 0.6667, 0.3779], ["N", 0.8333, 1.0, 0.3779], ["N", 0.6667, 0.1667, 0.3779], ["N", 0.8333, 0.5, 0.3779], ["N", 0.0, 0.8333, 0.3779], ["N", 1.0, 0.3333, 0.3779], ["H", 0.3333, 1.0, 0.3552], ["H", 0.1667, 0.1667, 0.3552], ["H", 0.3333, 0.5, 0.3552], ["H", 0.5, 0.8333, 0.3552], ["H", 0.6667, 0.6667, 0.3552], ["H", 0.6667, 0.1667, 0.3552], ["H", 0.8333, 0.5, 0.3552], ["H", 0.0, 0.8333, 0.3552], ["H", 1.0, 0.3333, 0.3552], ["Ga", 0.9985, 0.5035, 0.9997], ["Ga", 0.1639, 0.8349, 0.9991], ["Ga", 0.9975, 0.0027, 0.9992], ["Ga", 0.1654, 0.3348, 0.0017], ["Ga", 0.3301, 0.6698, 1.0], ["Ga", 0.3282, 0.1656, 0.9994], ["Ga", 0.4957, 0.5015, 0.0008], ["Ga", 0.6643, 0.8363, 0.001], ["Ga", 0.4938, 0.0006, 0.0002], ["Ga", 0.661, 0.3326, 0.9997], ["Ga", 0.8291, 0.666, 0.9991], ["Ga", 0.8362, 0.1717, 0.9997], ["N", 0.164, 0.6701, 0.0143], ["N", 0.3288, 0.0001, 0.0143], ["N", 0.1636, 0.1663, 0.0145], ["N", 0.3313, 0.5034, 0.0147], ["N", 0.497, 0.8354, 0.0143], ["N", 0.495, 0.3337, 0.0141], ["N", 0.6641, 0.6682, 0.0139], ["N", 0.8325, 0.0031, 0.0142], ["N", 0.6655, 0.1671, 0.0133], ["N", 0.8291, 0.5002, 0.0138], ["N", 0.9964, 0.8343, 0.013], ["N", 0.9988, 0.3372, 0.0143], ["Ga", 0.1664, 0.6673, 0.0574], ["Ga", 0.3325, 0.9998, 0.0575], ["Ga", 0.1664, 0.1662, 0.0576], ["Ga", 0.3333, 0.5008, 0.0578], ["Ga", 0.4993, 0.8335, 0.0576], ["Ga", 0.4992, 0.3332, 0.0574], ["Ga", 0.6667, 0.6668, 0.0575], ["Ga", 0.8337, 0.0007, 0.0575], ["Ga", 0.6667, 0.1667, 0.0571], ["Ga", 0.8328, 0.5001, 0.0572], ["Ga", 0.9997, 0.8335, 0.0569], ["Ga", 0.9996, 0.334, 0.0576], ["N", 0.0, 0.5, 0.0718], ["N", 0.1667, 0.8333, 0.0718], ["N", 0.0, 0.0, 0.0718], ["N", 0.1667, 0.3333, 0.0718], ["N", 0.3333, 0.6667, 0.0718], ["N", 0.3333, 0.1667, 0.0718], ["N", 0.5, 0.5, 0.0718], ["N", 0.6667, 0.8333, 0.0718], ["N", 0.5, 0.0, 0.0718], ["N", 0.6667, 0.3333, 0.0718], ["N", 0.8333, 0.6667, 0.0718], ["N", 0.8333, 0.1667, 0.0718], ["Ga", 0.0, 0.5, 0.1153], ["Ga", 0.1667, 0.8333, 0.1153], ["Ga", 0.0, 0.0, 0.1153], ["Ga", 0.1667, 0.3333, 0.1153], ["Ga", 0.3333, 0.6667, 0.1153], ["Ga", 0.3333, 0.1667, 0.1153], ["Ga", 0.5, 0.5, 0.1153], ["Ga", 0.6667, 0.8333, 0.1153], ["Ga", 0.5, 0.0, 0.1153], ["Ga", 0.6667, 0.3333, 0.1153], ["Ga", 0.8333, 0.6667, 0.1153], ["Ga", 0.8333, 0.1667, 0.1153], ["N", 0.1667, 0.6667, 0.1295], ["N", 0.3333, 1.0, 0.1295], ["N", 0.1667, 0.1667, 0.1295], ["N", 0.3333, 0.5, 0.1295], ["N", 0.5, 0.8333, 0.1295], ["N", 0.5, 0.3333, 0.1295], ["N", 0.6667, 0.6667, 0.1295], ["N", 0.8333, 1.0, 0.1295], ["N", 0.6667, 0.1667, 0.1295], ["N", 0.8333, 0.5, 0.1295], ["N", 0.0, 0.8333, 0.1295], ["N", 1.0, 0.3333, 0.1295], ["Ga", 0.1667, 0.6667, 0.1729], ["Ga", 0.3333, 1.0, 0.1729], ["Ga", 0.1667, 0.1667, 0.1729], ["Ga", 0.3333, 0.5, 0.1729], ["Ga", 0.5, 0.8333, 0.1729], ["Ga", 0.5, 0.3333, 0.1729], ["Ga", 0.6667, 0.6667, 0.1729], ["Ga", 0.8333, 1.0, 0.1729], ["Ga", 0.6667, 0.1667, 0.1729], ["Ga", 0.8333, 0.5, 0.1729], ["Ga", 0.0, 0.8333, 0.1729], ["Ga", 1.0, 0.3333, 0.1729], ["N", 0.0, 0.5, 0.1871], ["N", 0.1667, 0.8333, 0.1871], ["N", 0.0, 0.0, 0.1871], ["N", 0.1667, 0.3333, 0.1871], ["N", 0.3333, 0.6667, 0.1871], ["N", 0.3333, 0.1667, 0.1871], ["N", 0.5, 0.5, 0.1871], ["N", 0.6667, 0.8333, 0.1871], ["N", 0.5, 0.0, 0.1871], ["N", 0.6667, 0.3333, 0.1871], ["N", 0.8333, 0.6667, 0.1871], ["N", 0.8333, 0.1667, 0.1871], ["Ga", 0.0, 0.5, 0.2305], ["Ga", 0.1667, 0.8333, 0.2305], ["Ga", 0.0, 0.0, 0.2305], ["Ga", 0.1667, 0.3333, 0.2305], ["Ga", 0.3333, 0.6667, 0.2305], ["Ga", 0.3333, 0.1667, 0.2305], ["Ga", 0.5, 0.5, 0.2305], ["Ga", 0.6667, 0.8333, 0.2305], ["Ga", 0.5, 0.0, 0.2305], ["Ga", 0.6667, 0.3333, 0.2305], ["Ga", 0.8333, 0.6667, 0.2305], ["Ga", 0.8333, 0.1667, 0.2305], ["N", 0.1667, 0.6667, 0.2447], ["N", 0.3333, 1.0, 0.2447], ["N", 0.1667, 0.1667, 0.2447], ["N", 0.3333, 0.5, 0.2447], ["N", 0.5, 0.8333, 0.2447], ["N", 0.5, 0.3333, 0.2447], ["N", 0.6667, 0.6667, 0.2447], ["N", 0.8333, 1.0, 0.2447], ["N", 0.6667, 0.1667, 0.2447], ["N", 0.8333, 0.5, 0.2447], ["N", 0.0, 0.8333, 0.2447], ["N", 1.0, 0.3333, 0.2447], ["H", 0.3333, 1.0, 0.2674], ["H", 0.1667, 0.1667, 0.2674], ["H", 0.3333, 0.5, 0.2674], ["H", 0.5, 0.8333, 0.2674], ["H", 0.6667, 0.6667, 0.2674], ["H", 0.6667, 0.1667, 0.2674], ["H", 0.8333, 0.5, 0.2674], ["H", 0.0, 0.8333, 0.2674], ["H", 1.0, 0.3333, 0.2674], ["O", 0.3645, 0.4602, 0.7168], ["Lu", 0.476, 0.3321, 0.9339], ["O", 0.3071, 0.8362, 0.898], ["O", 0.5175, 0.5649, 0.7862], ["Lu", 0.816, 0.9552, 0.8712], ["Lu", 0.5697, 0.0629, 0.8054], ["O", 0.0711, 0.0775, 0.7919], ["O", 0.1612, 0.841, 0.9571], ["Lu", 0.8174, 0.8089, 0.6876], ["Ti", 0.9237, 0.9158, 0.8079], ["O", 0.871, 0.0333, 0.8267], ["O", 0.9836, 0.9899, 0.6679], ["Lu", 0.2025, 0.5229, 0.6902], ["O", 0.8431, 0.1688, 0.6627], ["Lu", 0.1691, 0.5739, 0.8071], ["O", 0.9873, 0.66, 0.9025], ["O", 0.3296, 0.7194, 0.7215], ["Lu", 0.4613, 0.806, 0.8757], ["Lu", 0.9876, 0.8429, 0.9317], ["O", 0.5491, 0.9825, 0.7232], ["O", 0.6709, 0.8227, 0.6621], ["O", 0.6866, 0.331, 0.6649], ["O", 0.4363, 0.0561, 0.7704], ["Lu", 0.5509, 0.7469, 0.8112], ["O", 0.4854, 0.0002, 0.9589], ["O", 0.26, 0.3044, 0.839], ["Lu", 0.2314, 0.1578, 0.8753], ["O", 0.7651, 0.8295, 0.7838], ["O", 0.979, 0.5321, 0.7744], ["O", 0.0175, 0.1266, 0.8868], ["O", 0.1532, 0.5031, 0.9037], ["Lu", 0.0075, 0.1797, 0.6905], ["O", 0.8014, 0.339, 0.8974], ["Lu", 0.6608, 0.0147, 0.9398], ["O", 0.3305, 0.1584, 0.9588], ["O", 0.3585, 0.2456, 0.7729], ["Lu", 0.9207, 0.3218, 0.75], ["O", 0.519, 0.867, 0.7761], ["O", 0.5512, 0.4578, 0.8521], ["O", 0.0213, 0.8211, 0.7856], ["Lu", 0.8193, 0.4767, 0.933], ["O", 0.996, 0.5198, 0.9593], ["Lu", 0.9904, 0.4834, 0.8723], ["O", 0.3121, 0.3414, 0.9042], ["Lu", 0.7088, 0.958, 0.7503], ["O", 0.3502, 0.6724, 0.661], ["Lu", 0.6471, 0.6819, 0.9324], ["Ti", 0.3745, 0.858, 0.7486], ["Lu", 0.2259, 0.311, 0.7487], ["O", 0.6543, 0.9623, 0.896], ["O", 0.6575, 0.4983, 0.9069], ["O", 0.12, 0.3675, 0.7818], ["Lu", 0.3046, 0.4985, 0.9336], ["O", 0.8192, 0.6672, 0.9576], ["O", 0.8166, 0.4992, 0.8485], ["Lu", 0.6909, 0.6311, 0.7555], ["O", 0.0171, 0.5195, 0.6688], ["O", 0.9127, 0.6815, 0.7303], ["Lu", 0.7584, 0.6436, 0.8666], ["O", 0.8489, 0.1703, 0.9578], ["O", 0.4256, 0.2234, 0.7082], ["O", 0.6497, 0.7489, 0.852], ["O", 0.5964, 0.249, 0.8261], ["O", 0.4864, 0.5068, 0.959], ["Lu", 0.4865, 0.3815, 0.8075], ["Lu", 0.0574, 0.2371, 0.8199], ["O", 0.6797, 0.788, 0.7241], ["Ti", 0.0528, 0.7235, 0.7581], ["O", 0.4714, 0.6427, 0.9029], ["O", 0.1674, 0.3311, 0.9611], ["O", 0.2346, 0.7528, 0.778], ["O", 0.2477, 0.0201, 0.8361], ["O", 0.4414, 0.183, 0.8978], ["Lu", 0.335, 0.0056, 0.9288], ["O", 0.4981, 0.4833, 0.6612], ["Lu", 0.236, 0.0231, 0.7884], ["O", 0.8358, 0.6606, 0.6633], ["Lu", 0.6279, 0.3185, 0.8718], ["O", 0.6675, 0.4346, 0.7786], ["O", 0.6612, 0.8445, 0.9599], ["Lu", 0.6841, 0.1573, 0.6895], ["O", 0.6472, 0.3361, 0.9591], ["Lu", 0.5558, 0.2602, 0.7472], ["O", 0.2458, 0.0258, 0.655], ["O", 0.8403, 0.1258, 0.7233], ["Lu", 0.1339, 0.8355, 0.8628], ["Lu", 0.2304, 0.036, 0.7012], ["O", 0.2092, 0.8874, 0.7363], ["O", 0.1684, 0.3439, 0.6638], ["Lu", 0.1616, 0.6704, 0.9309], ["Lu", 0.8102, 0.4008, 0.8077], ["O", 0.3559, 0.6204, 0.8355], ["O", 0.0852, 0.3639, 0.7214], ["O", 0.9966, 0.0092, 0.9577], ["O", 0.8171, 0.8043, 0.9026], ["Ti", 0.4731, 0.4107, 0.6967], ["O", 0.9858, 0.3816, 0.8312], ["O", 0.7571, 0.3264, 0.724], ["O", 0.5212, 0.9905, 0.6631], ["O", 0.1522, 0.9698, 0.9013], ["Lu", 0.3896, 0.4909, 0.866], ["Lu", 0.5071, 0.8183, 0.6884], ["O", 0.1306, 0.1299, 0.7215], ["O", 0.9371, 0.8347, 0.8442], ["O", 0.638, 0.497, 0.7168], ["O", 0.7633, 0.1957, 0.7833], ["Lu", 0.8322, 0.5048, 0.6919], ["Lu", 0.0213, 0.1827, 0.9334], ["O", 0.3136, 0.6634, 0.9595], ["O", 0.539, 0.9169, 0.8366], ["O", 0.1229, 0.6617, 0.8435]]}, "definitions": "The barrier for holes is the channel's valence edge less the insulator's, and that for electrons is the insulator's conduction edge less the channel's. By our own rule, the glass's valence edge passes over one filled level for every 20 anions, which in oxides usually puts it 0.2 to 0.7 eV under the highest, and with nitrogen can put it further. Its conduction edge passes over up to as many empty levels that are spread over fewer than ten atoms.", "run_times": ["r²SCAN and HSE06 on the channel's crystal (4 atoms): 11 s on 16 vCPUs (Intel Xeon).", "melt, quench and vibrations of the glass with PET-MAD, 6 runs (102 atoms): 1,221 to 1,552 s each on 4 vCPUs (AMD EPYC, Intel Xeon).", "r²SCAN relaxation of the glass in the DFT code, 6 runs (102 atoms): 172 to 1,055 s each on 16 vCPUs (AMD EPYC, Intel Xeon).", "levels of the glass in the DFT code, once with HSE06 and twice with dielectric-dependent PBE0, 6 runs (102 atoms): 502 to 1,461 s each on 16 vCPUs (AMD EPYC, Intel Xeon).", "melt and quench of the insulator on the channel with PET-MAD, 10 runs (279 atoms): 645 to 2,019 s each on 16 vCPUs (AMD EPYC, Intel Xeon).", "r²SCAN relaxation of the stack in the DFT code, 10 runs (369 atoms): 510 to 1,086 s each on 16 vCPUs (AMD EPYC, Intel Xeon)."]}